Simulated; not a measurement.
{"formula": "FrMn(HSO4)(SO4)·2H2O", "space_group": "P1", "property": "relaxed structure and formation energy", "method": {"name": "r²SCAN+U (U = 1.7 eV on Mn)", "program": "dft", "known_error": "On oxides and halides with a U in our tests, it missed measured formation enthalpies by 0.03 eV per atom and volumes by 1% on average."}, "notes": ["DFT took every step of the relaxation. No distortion of lower symmetry was looked for, except any that an order of spins or orbitals brings, so the crystal may be unstable against one.", "The values with spin–orbit coupling rest on a further run, with no atom moved and the spins started along c. All the others leave it out.", "The hull is built from a list of measured and predicted phases of these elements, in the same method. Most of those were relaxed by a learned potential and then loosely by DFT, which in a few left the potential's cell as it was.", "The energies of the metals with a U, and of O₂, F₂ and Cl₂, each have a shift that is fitted to measured formation enthalpies.", "The formation energy leaves out zero-point energy, which matters with so much hydrogen.", "A label such as H1 counts that element's sites, in the structure's order.", "Nearly all the compounds of Fr from which the hull is built are copies of like elements' compounds, so a missing competing phase is likelier than usual.", "Francium has no stable isotope, so this crystal is radioactive.", "In our tests on oxides of divalent Mn or Ni, the gap in r²SCAN with a U was mostly too narrow, by up to 1.8 eV.", "r²SCAN+U can choose the wrong magnetic order, or give one to a crystal that really has none."], "caution": "Some of these results are doubtful; see the notes after them.", "values": {"formation_energy_eV_per_atom": -1.573, "energy_above_hull_meV_per_atom": 4, "band_gap_eV": 4.46, "gap_is_direct": false, "least_direct_gap_eV": 4.53, "density_g_per_cm3": 3.46, "volume_Å3_per_atom": 12.8, "magnetic_order": "ferromagnetic", "kind_of_order_is_decided_in_this_method": false, "net_moment_μB_per_formula_unit": 5.0, "formation_energy_with_spin_orbit_eV_per_atom": -1.573, "band_gap_with_spin_orbit_eV": 4.46, "dimensions_of_bonding": 3, "is_polar": true, "nearest_neighbours_Å": {"H–O": 0.97, "S–O": 1.45, "Mn–O": 2.15, "Fr–O": 3.13}, "neighbours": {"Fr": "10 O at 3.13 to 3.41 Å [1 more O at 3.98 Å]", "Mn": "6 O at 2.15 to 2.20 Å [MnO₆ octahedron, angles 85 to 98°]", "H1, H2 and H5": "1 O at 0.97 to 0.98 Å, facing 1 O at 1.82 to 1.99 Å (O–H···O 158 to 172°)", "H3": "1 O at 1.04 Å, facing 1 O at 1.46 Å (O–H···O 179°)", "H4": "1 O at 0.97 Å, facing 1 O at 2.14 Å (O–H···O 136°)", "S1 and S2": "4 O at 1.45 to 1.57 Å", "O1 and O10": "2 H at 0.97 to 0.98 Å (106 to 108° apart), 1 Mn at 2.20 Å and 1 Fr at 3.24 to 3.31 Å", "O2, O4 and O9": "1 S at 1.46 to 1.48 Å, 1 Mn at 2.15 to 2.18 Å (S–O–Mn 132 to 137°) and 1 Fr at 3.27 to 3.41 Å", "O3": "1 S at 1.45 Å and 1 Fr at 3.35 Å", "O5": "1 H at 1.04 Å, 1 S at 1.57 Å and 2 Fr at 3.23 and 3.38 Å", "O6": "1 H at 1.46 Å (bonded to another atom), 1 S at 1.49 Å and 2 Fr at 3.13 and 3.41 Å", "O7": "1 S at 1.46 Å and 1 Mn at 2.19 Å (S–O–Mn 137°)", "O8": "1 S at 1.48 Å"}, "lowest_mixture_of_other_formulas": [{"formula": "MnSO4·H2O", "space_group": "C2/c", "share_of_atoms": 0.437, "formation_energy_eV_per_atom": -1.616}, {"formula": "FrHSO4", "space_group": "P2_1/c", "share_of_atoms": 0.312, "formation_energy_eV_per_atom": -1.735, "structure_is_by_analogy": true}, {"formula": "(H5O2)2(SO4)·4H2O", "space_group": "Cc", "share_of_atoms": 0.126, "formation_energy_eV_per_atom": -1.153, "structure_is_from": "the Materials Project"}, {"formula": "Fr2Mn(SO4)2·6H2O", "space_group": "P2_1/c", "share_of_atoms": 0.126, "formation_energy_eV_per_atom": -1.475, "structure_is_by_analogy": true}], "energy_above_that_mixture_meV_per_atom": 4}, "structure": {"cell": {"a": 4.966, "b": 5.921, "c": 8.489, "alpha": 102.37, "beta": 91.79, "gamma": 92.97}, "sites": [["Fr", "1a", 0.0016, 0.0223, 0.0102], ["Mn", "1a", -0.0233, 0.9666, 0.5168], ["H", "1a", -0.0623, 0.5837, 0.6559], ["H", "1a", 0.2522, 0.6217, 0.6421], ["H", "1a", 0.4991, 0.5431, 0.0204], ["H", "1a", 0.7284, 0.3254, 0.4268], ["H", "1a", 1.0181, 0.3453, 0.3661], ["S", "1a", 0.4453, 0.686, 0.2773], ["S", "1a", 0.5001, 0.2658, 0.7336], ["O", "1a", 0.0827, 0.6984, 0.6478], ["O", "1a", 0.2941, 0.8875, 0.3447], ["O", "1a", 0.3102, 0.4639, 0.2809], ["O", "1a", 0.2054, 0.2176, 0.6994], ["O", "1a", 0.4658, 0.701, 0.0957], ["O", "1a", 0.5513, 0.3236, 0.9122], ["O", "1a", 0.7219, 0.7067, 0.3463], ["O", "1a", 0.5905, 0.4624, 0.6626], ["O", "1a", 0.6424, 0.0549, 0.6682], ["O", "1a", 0.8759, 0.2339, 0.3831]], "relaxed_in": "r²SCAN+U (U = 1.7 eV on Mn)", "before_relaxation": {"source": "a guess, made by putting other elements into another crystal's structure, with its cell estimated from like compounds, by learned potentials and a fit to DFT's volumes", "space_group": "P1", "cell": {"a": 4.851, "b": 5.97, "c": 8.75, "alpha": 104.26, "beta": 95.9, "gamma": 94.36}, "sites": [["Fr", "1a", 0, 0, 0], ["Mn", "1a", 0.0051, 0.9964, 0.5109], ["H", "1a", 0.0225, 0.6351, 0.6613], ["H", "1a", 0.3396, 0.6894, 0.6458], ["H", "1a", 0.4991, 0.5209, 0.0228], ["H", "1a", 0.6642, 0.2859, 0.373], ["H", "1a", 0.9762, 0.3453, 0.3515], ["S", "1a", 0.4349, 0.6766, 0.2768], ["S", "1a", 0.571, 0.3116, 0.7398], ["O", "1a", 0.1625, 0.7555, 0.6478], ["O", "1a", 0.274, 0.8743, 0.3263], ["O", "1a", 0.2884, 0.4504, 0.2692], ["O", "1a", 0.3067, 0.2764, 0.6325], ["O", "1a", 0.4867, 0.6832, 0.1045], ["O", "1a", 0.5112, 0.3112, 0.9044], ["O", "1a", 0.7071, 0.709, 0.3739], ["O", "1a", 0.7189, 0.5365, 0.7406], ["O", "1a", 0.7376, 0.1153, 0.6874], ["O", "1a", 0.8403, 0.2197, 0.36]]}}, "notes_on_the_results": {"notes": ["Another state ties with parallel spins, which are shown by convention.", "The lowest orders that were compared lie within 1 meV per magnetic atom of each other, so in this method the crystal would order only below about 10 K, if at all, unless other pairs of spins couple more strongly.", "The crystal's relaxation moved far from the starting structure.", "Through its 6 O, Mn shares corners with 4 S. Through its 4 O, each S shares corners with 2 Mn. That count leaves out Fr.", "The formation energy is relative to bcc Fr (a calculated form, as the solid has never been made), Mn's fitted energy, H₂ molecules, orthorhombic S₈ and O₂'s fitted energy.", "Another structure of this formula, one built by analogy with a form of CsMnH₅S₂O₁₀, in space group P1 too, lies 3 meV per atom above the crystal, which counts as a tie, and has nearly the same volume.", "The magnetic order is undecided, since the lowest states are too close to rank with confidence.", "The gap depends on the order: in r²SCAN+U and on the same k-points, another state, with opposed spins and no net moment, has a gap that is 0.20 eV wider.", "Occupations of the d shells' natural orbitals, out of 1 for each spin, with U = 1.7 eV on Mn: Mn, majority 1.00 × 3, 0.99 × 2 and minority 0.08, 0.07, 0.02 × 2, 0.01.", "The band gap is indirect, from the zone-boundary point k = (0.5, 0, 0) to Γ. Both edges of the gap belong to the majority spin. The least direct gap within one spin lies at Γ. Here k is in the reciprocal axes of the conventional cell."]}, "run_times": {"relaxation_and_ground_state": ["r²SCAN+U single point, 10 runs (spin-polarised): from 20 s (38 atoms, 16 k-points, light settings) to 3.9 min (38 atoms, 96 k-points) on 16 vCPUs (Intel Xeon), summing to 8.8 min.", "r²SCAN+U single point, 4 runs (19 atoms, spin-polarised, light settings): from 57 s (24 k-points) to 76 s (32 k-points) on 4 vCPUs (Intel Xeon), summing to 4.7 min.", "r²SCAN+U relaxation, unconverged (19 atoms, 40 k-points, spin-polarised, 40 steps): 8.6 min on 16 vCPUs (Intel Xeon).", "r²SCAN+U relaxation (19 atoms, 48 k-points, spin-polarised, 5 steps): 1.9 min on 16 vCPUs (Intel Xeon).", "r²SCAN+U single point with band energies, 3 runs (19 atoms, spin-polarised): from 24 s (24 k-points, bands at 15 k-points) to 2.3 min (192 k-points, bands at 153 k-points) on 16 vCPUs (Intel Xeon), summing to 4.7 min.", "r²SCAN+U+SOC single point with band energies (19 atoms, 24 k-points, bands at 15 k-points): 3.8 min on 16 vCPUs (Intel Xeon).", "Together these used 7.7 vCPU-hours."]}}